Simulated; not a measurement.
{"formula": "TaPd5Zn", "space_group": "P4/mmm", "property": "Bader charges", "method": {"name": "r²SCAN, with Bader's analysis of the density", "program": "our DFT code", "known_error": "In our tests on over 100 crystals, our DFT code's and VASP's mean charges of an element differed by 0.01 e in the median, and by about 0.3 e at most, in perchlorates, where our DFT code's match a calculation with all the electrons."}, "notes": ["A Bader charge is not an oxidation state: in a salt it's usually smaller, and in an alloy it also counts how the atoms share the space.", "Our own script averages the atoms' charges, and gives any maximum of the density on a bond between two like atoms of a non-metal or metalloid to those atoms.", "Electrons between the atoms, as in an electride, count as an atom's unless the density has a maximum there.", "The values leave out spin–orbit coupling."], "values": {"mean_charges_e": {"Ta": 1.65, "Pd": -0.41, "Zn": 0.4}, "mean_basin_volumes_Å3": {"Ta": 12.8, "Pd": 16.9, "Zn": 11.6}}, "structure": {"cell": {"a": 3.979, "c": 6.897}, "sites": [["Ta", "1a", 0, 0, 0], ["Pd", "1c", 0.5, 0.5, 0], ["Pd", "4i", 0, 0.5, 0.2722], ["Zn", "1d", 0.5, 0.5, 0.5]], "relaxed_in": "r²SCAN", "starting_structure": "a calculated one from the Alexandria database"}, "ground_state": {"method": "r²SCAN", "program": "our DFT code", "energy_above_hull_meV_per_atom": 45, "magnetic_order": "none"}, "run_times": {"this_property": ["Our DFT code, r²SCAN single point with Bader charges (7 atoms, 810 k-points): 23 s on 4 vCPUs (AMD EPYC)."]}}